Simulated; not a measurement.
{"material": "amorphous Si₇₉Ca₁₅Al₆ oxynitride with 23% N", "family": "silicate glasses and oxynitrides", "design": {"base": "Si", "second": "Ca", "second_percent": 15, "third": "Al", "third_percent": 6, "fourth": null, "fourth_percent": 0, "nitrogen": 23}, "nominal_atomic_percent": {"Al": 2.28, "Ca": 5.7, "N": 14.26, "O": 47.75, "Si": 30.01}, "method": "One cell of this glass, which learned potentials quenched from the melt and DFT then relaxed. One cell's values scatter about the glass's. Springs kept the hot anions from pairing. So fast a quench leaves more disorder than a real glass has, and the composition may really crystallise or unmix. VASP then calculated the cells in r²SCAN+rVV10 at one k-point, without spin. A cell counts as relaxed if no force is over 0.15 eV/Å. A learned potential proposes how the ions follow a strain or a field, and directions in which it slides are pinned. That can leave one cell's modulus a fifth too high. The moduli are Voigt's averages, an upper bound. Neighbours are counted within 1.32 times the cation's usual distance to its three nearest anions, and their means are over the cations. The mean bond length averages each kind of bond's median. The formation energy is from the elements' crystals and molecules, whose runs had their own cutoff and k-meshes, with no correction. The electrons' responses are plain r²SCAN's. The spectrum is of independent electrons on a finer mesh, with the empty bands raised by HSE06's shift. Tauc's line is fitted where α is 30,000 to 200,000 per cm, and no gap is given where it ends well below the cells' lowest transitions. The index is at 633 nm, from ε∞ in a finite field, with that spectrum's dispersion.", "check_against_measurements": {"summary": "Against measurements on dense films and bulk glasses of oxides and oxynitrides, this method's mean error, and its root-mean-square error in a change, were: density 1% low and 5% (45 cases); Young's modulus 18% low and 21% (29 cases); index 1% high and 3% (34 cases); dielectric constant κ 3% low and 37% (76 cases); Tauc gap 13% low and 23% (31 cases, and 1 with no value). Over amorphous materials of all sorts, they were 1% high and 2% for 50 bond lengths, and 1% high and 13% for 53 coordination numbers. No formation energy or thermal conductivity was compared.", "properties": {"density": {"bar": "met", "least_change_taken_as_resolved": "12%"}, "Young's modulus": {"bar": "missed, with an error in a change of 21% (23% among films), against a bar of 11% and 64% for predicting no change", "least_change_taken_as_resolved": "26%"}, "refractive index": {"bar": "missed, with an error in a change of 4.1% among films, against a bar of 3.5% and 19% for predicting no change", "least_change_taken_as_resolved": "7%"}, "dielectric constant κ": {"bar": "missed, with an error in a change of 37% (45% among films), against a bar of 15% and 90% for predicting no change", "least_change_taken_as_resolved": "57%"}, "Tauc gap": {"bar": "missed, with an error in a change of 23%, against a bar of 9% and 39% for predicting no change", "least_change_taken_as_resolved": "26%"}, "mean bond length": {"bar": "missed, with an error in a change of 2.7% among films, against a bar of 2% and 22% for predicting no change", "least_change_taken_as_resolved": "4%"}, "mean coordination number": {"bar": "missed, with an error in a change of 13% (15% among films), against a bar of 10% and 69% for predicting no change", "least_change_taken_as_resolved": "17%"}}}, "atoms_in_the_cell": {"Al": 2, "Ca": 6, "N": 14, "O": 48, "Si": 30}, "density_g_per_cm3": 2.576, "youngs_modulus_gpa": 100.762, "mean_coordination": 4.368, "mean_bond_length_angstrom": 1.852, "formation_energy_ev_per_atom": -2.556, "static_dielectric_constant": 6.172, "refractive_index": 1.636, "tauc_gap_ev": 5.668, "bulk_modulus_gpa": 67.007, "shear_modulus_gpa": 40.325, "electronic_dielectric_constant": 2.632, "hse06_gap_between_levels_at_gamma_ev": 4.355, "failures": [], "structure_from_the_learned_potential": {"cubic_cell_side_angstrom": 11.106, "positions_angstrom": {"Al": [[8.232, 5.982, 5.711], [1.022, 8.803, 7.656]], "Ca": [[0.609, 1.037, 0.55], [7.575, 5.047, 9.703], [3.127, 3.912, 10.109], [4.878, 0.927, 4.985], [0.221, 6.65, 9.797], [9.353, 6.525, 1.521]], "N": [[9.341, 4.726, 5.132], [2.893, 2.225, 0.637], [4.917, 0.173, 0.548], [5.676, 1.985, 7.044], [6.119, 7.238, 9.099], [8.198, 6.872, 7.349], [10.568, 2.71, 4.376], [2.248, 8.573, 0.829], [7.551, 0.382, 10.293], [7.693, 2.911, 8.867], [4.629, 6.973, 0.527], [8.075, 9.244, 8.674], [8.912, 9.767, 3.435], [0.215, 8.353, 3.178]], "O": [[1.719, 7.313, 7.024], [4.91, 7.171, 4.516], [4.574, 4.664, 1.878], [5.842, 8.355, 6.582], [10.473, 3.15, 7.156], [9.718, 4.904, 10.665], [7.205, 10.347, 1.641], [6.742, 9.127, 4.226], [0.616, 3.804, 9.448], [8.856, 9.118, 6.036], [1.691, 1.396, 5.444], [6.312, 5.804, 6.304], [8.41, 7.193, 10.624], [0.006, 5.289, 3.015], [9.822, 2.105, 10.357], [8.965, 4.207, 2.427], [6.796, 0.671, 3.925], [6.359, 9.035, 10.757], [11.016, 0.0, 4.135], [4.088, 2.371, 3.151], [7.682, 2.792, 0.507], [4.328, 9.872, 4.878], [0.268, 3.212, 0.933], [10.507, 8.158, 7.893], [5.688, 10.779, 8.501], [1.355, 8.832, 9.38], [1.828, 5.717, 4.833], [3.871, 8.849, 9.778], [1.599, 4.62, 7.262], [8.304, 7.09, 4.36], [3.78, 5.782, 6.531], [2.255, 5.968, 10.795], [1.175, 10.424, 7.072], [6.985, 5.277, 1.146], [1.522, 1.493, 2.838], [6.563, 3.301, 2.867], [2.426, 6.453, 2.337], [4.906, 4.487, 4.496], [8.007, 0.579, 7.58], [3.53, 0.485, 7.128], [2.424, 10.988, 10.547], [11.078, 10.218, 1.546], [8.155, 2.604, 6.098], [4.093, 1.647, 9.432], [10.92, 7.625, 0.564], [5.284, 4.63, 10.39], [1.542, 1.943, 7.937], [2.202, 3.959, 2.899]], "Si": [[2.848, 6.944, 0.835], [10.602, 3.564, 10.721], [10.061, 4.22, 3.659], [7.39, 10.544, 3.213], [9.608, 3.186, 5.795], [7.315, 2.107, 7.421], [4.904, 5.806, 5.39], [6.414, 10.778, 0.305], [8.152, 2.02, 10.201], [8.999, 8.397, 7.484], [5.359, 5.404, 0.66], [7.325, 10.793, 8.71], [0.767, 3.361, 7.885], [7.568, 3.811, 1.725], [0.633, 8.592, 1.558], [2.15, 5.921, 6.402], [3.704, 0.973, 10.933], [1.938, 0.704, 6.912], [0.622, 1.428, 4.209], [8.355, 8.674, 4.572], [4.791, 1.014, 8.062], [5.3, 8.688, 5.048], [10.607, 9.86, 3.17], [1.624, 5.414, 3.259], [2.449, 9.353, 10.426], [7.495, 8.168, 9.832], [5.022, 3.7, 3.095], [5.069, 7.957, 10.302], [2.65, 2.539, 2.252], [6.502, 7.146, 7.426]]}}, "structure_relaxed_by_dft": {"cubic_cell_side_angstrom": 11.064, "positions_angstrom": {"Al": [[8.193, 5.938, 5.695], [1.018, 8.743, 7.639]], "Ca": [[0.592, 1.017, 0.534], [7.557, 5.04, 9.657], [3.147, 3.927, 10.021], [4.811, 0.898, 4.941], [0.199, 6.648, 9.801], [9.272, 6.534, 1.565]], "N": [[9.364, 4.737, 5.13], [2.856, 2.242, 0.595], [4.857, 0.15, 0.527], [5.641, 1.977, 6.978], [6.097, 7.225, 9.071], [8.16, 6.842, 7.328], [10.566, 2.724, 4.361], [2.26, 8.563, 0.84], [7.5, 0.4, 10.231], [7.65, 2.92, 8.812], [4.636, 6.981, 0.546], [8.055, 9.225, 8.624], [8.868, 9.688, 3.39], [0.287, 8.362, 3.246]], "O": [[1.723, 7.246, 7.047], [4.879, 7.107, 4.485], [4.565, 4.648, 1.861], [5.807, 8.308, 6.536], [10.423, 3.124, 7.159], [9.685, 4.892, 10.619], [7.166, 10.371, 1.636], [6.692, 9.079, 4.185], [0.637, 3.757, 9.454], [8.822, 9.058, 5.985], [1.708, 1.371, 5.412], [6.296, 5.76, 6.275], [8.403, 7.197, 10.593], [0.023, 5.322, 3.004], [9.787, 2.095, 10.297], [8.943, 4.229, 2.432], [6.779, 0.668, 3.96], [6.337, 9.029, 10.709], [10.911, 0.041, 4.132], [4.072, 2.337, 3.099], [7.665, 2.8, 0.499], [4.259, 9.81, 4.835], [0.217, 3.178, 0.989], [10.466, 8.103, 7.863], [5.664, 10.729, 8.436], [1.322, 8.796, 9.365], [1.854, 5.67, 4.837], [3.845, 8.829, 9.723], [1.618, 4.553, 7.259], [8.233, 7.02, 4.312], [3.79, 5.739, 6.552], [2.274, 5.961, 10.748], [1.145, 10.353, 7.027], [6.978, 5.285, 1.148], [1.523, 1.468, 2.811], [6.552, 3.299, 2.864], [2.444, 6.445, 2.34], [4.854, 4.432, 4.487], [7.983, 0.598, 7.517], [3.512, 0.444, 7.092], [2.384, 10.964, 10.479], [11.038, 10.166, 1.557], [8.115, 2.642, 6.047], [4.078, 1.656, 9.371], [10.917, 7.546, 0.658], [5.28, 4.645, 10.34], [1.517, 1.881, 7.922], [2.194, 3.941, 2.893]], "Si": [[2.861, 6.934, 0.838], [10.56, 3.546, 10.705], [10.058, 4.232, 3.649], [7.355, 10.503, 3.214], [9.589, 3.187, 5.774], [7.275, 2.125, 7.358], [4.884, 5.751, 5.376], [6.372, 10.76, 0.291], [8.115, 2.028, 10.14], [8.964, 8.359, 7.444], [5.355, 5.412, 0.662], [7.297, 10.767, 8.647], [0.764, 3.311, 7.888], [7.556, 3.814, 1.722], [0.675, 8.552, 1.614], [2.16, 5.861, 6.41], [3.669, 0.984, 10.864], [1.925, 0.667, 6.88], [0.629, 1.431, 4.185], [8.308, 8.604, 4.528], [4.772, 1.008, 8.005], [5.248, 8.636, 5.004], [10.57, 9.831, 3.187], [1.64, 5.406, 3.255], [2.431, 9.329, 10.391], [7.479, 8.157, 9.79], [5.002, 3.672, 3.074], [5.046, 7.95, 10.263], [2.628, 2.533, 2.215], [6.468, 7.11, 7.396]]}}, "run_times": ["melt and quench on the learned potential PET-MAD-S 1.6 (with VASP's single points, to correct its pressure), 6 runs (100 to 103 atoms): 5,141 to 6,643 s each on 4 vCPUs (AMD EPYC, Intel Xeon).", "r²SCAN+rVV10 relaxation in VASP, 6 runs (100 to 103 atoms): 219 to 1,248 s each on 16 vCPUs (AMD EPYC, Intel Xeon).", "r²SCAN response to a field in VASP, 4 runs (100 atoms): 881 to 1,509 s each on 16 vCPUs (AMD EPYC, Intel Xeon).", "r²SCAN+rVV10 force constants in VASP, 4 runs (100 atoms): 496 to 517 s each on 16 vCPUs (AMD EPYC, Intel Xeon).", "r²SCAN+rVV10 elastic constants in VASP, 6 runs (100 to 103 atoms): 678 to 1,760 s each on 16 vCPUs (AMD EPYC, Intel Xeon).", "HSE06 levels in VASP, 4 runs (100 atoms): 138 to 227 s each on 16 vCPUs (AMD EPYC, Intel Xeon).", "r²SCAN optical spectrum in VASP, 4 runs (100 atoms): 546 to 770 s each on 16 vCPUs (AMD EPYC).", "r²SCAN response to a field in VASP (again, by damped steps, as the Born charges had missed their sum rule), 2 runs (100 atoms): 1,674 to 3,768 s each on 16 vCPUs (AMD EPYC)."]}